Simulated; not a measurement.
{"formula": "MoZn6", "space_group": "Fm-3m", "property": "phonon-limited electrical resistivity", "method": {"name": "An attempt at harmonic phonons and their coupling to each spin's electrons by linear response in PBEsol, without spin–orbit coupling", "program": "dft", "known_error": "It leaves out magnons and disorder of the spins, and in our tests it gave 0.24 to 0.79 times the measured resistivities of seven magnets that are ordered at 300 K, and Fe's current a polarisation of 21%, against 77% measured in a film (arXiv:2412.20531)."}, "notes": ["It's in PBEsol since the DFT code's linear response in r²SCAN doesn't take magnets."], "caution": "The crystal's structure or ground state is in some doubt; see the notes after the results.", "structure": {"cell": {"a": 7.62}, "sites": [["Mo", "4a", 0, 0, 0], ["Zn", "24d", 0, 0.25, 0.25]], "relaxed_in": "r²SCAN", "starting_structure": "a calculated one from the Materials Project"}, "values": {"resistivity_300K_microohm_cm": null}, "ground_state": {"method": "r²SCAN", "program": "dft", "energy_above_hull_meV_per_atom": 4, "magnetic_order": "ferromagnetic"}, "notes_on_the_results": {"notes": ["No value is given. PBEsol loses its moments, so the response would be of another state than the ground state's. Either state may be the real one.", "The remaining notes are on the crystal's structure and ground state.", "DFT often gives a metal weak moments that the real one lacks, so this one's may not be real."]}, "run_times": {"this_property": ["PBEsol single point, 3 runs (7 atoms): from 5 s (5×5×5 k-mesh, spin-polarised) to 11 s (9×9×9 k-mesh, spin-polarised) on 4 vCPUs (AMD EPYC), summing to 21 s.", "PBEsol relaxation (7 atoms, 7×7×7 k-mesh, spin-polarised, 6 steps): 12 s on 4 vCPUs (AMD EPYC).", "Together these used 2.2 vCPU-minutes."]}}